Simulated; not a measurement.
{"formula": "CaBi4O9", "space_group": "P2/c", "property": "barrier to an ion's migration", "of": {"ion": "O", "charge": -2, "mechanism": "vacancy", "path": "the easiest"}, "method": {"name": "r²SCAN in a supercell, on paths from nudged elastic bands in the learned potential PET-MAD", "program": "The DFT code, with UPET 0.3.1 and ASE 3.30 for the paths", "known_error": "For doubly charged ions in crystals without moments we have compared only four barriers with measurements, which plain r²SCAN missed by 0.1 to 0.3 eV, three of them too low."}, "notes": ["Within one search, any second potential only recalculates the energies, with no atom moved, and its figures aren't given here.", "The values leave out spin–orbit coupling.", "The remaining notes are on the crystal's structure and ground state.", "The gap in r²SCAN is typically 20 to 30% too narrow, by our tests."], "values": {"barrier_eV": null}, "structure": {"cell": {"a": 8.248, "b": 5.712, "c": 11.406, "beta": 129.98}, "sites": [["Ca", "2e", 0, 0.2399, 0.25], ["Bi", "4g", 0.202, 0.2992, 0.0497], ["Bi", "4g", 0.3882, 0.2491, 0.8541], ["O", "2f", 0.5, 0.4274, 0.25], ["O", "4g", 0.1062, 0.4219, 0.6372], ["O", "4g", 0.1792, 0.0747, 0.1744], ["O", "4g", 0.2694, 0.047, 0.9523], ["O", "4g", 0.2896, 0.4846, 0.4449]], "relaxed_in": "r²SCAN", "starting_structure": "a calculated one from the Materials Project"}, "ground_state": {"method": "r²SCAN", "program": "dft", "energy_above_hull_meV_per_atom": 26, "magnetic_order": "none"}, "notes_on_the_results": {"notes": ["No barrier is given, since with the charge of O as a simple ion, the vacancy's supercell has no gap left, so either that isn't its charge or the supercell is too small.", "The search ran in the learned potential PET-MAD, in a supercell of 56 atoms that repeats every 10.0 Å, with the crystal's lattice held. The vacancy is made by removing O²⁻, against a uniform background charge.", "As the potential relaxes it in this supercell, without DFT, the vacancy is lowest at O3. It is 0.29 eV higher at O1; 0.58 eV higher when split, with one O between two empty sites, O2 and O2, that lie 2.57 Å apart (that O has 2 Bi at 2.11 Å and 1 Ca at 2.73 Å); 0.60 eV higher at O5; and 0.68 eV higher at O2. In r²SCAN, O1 is the lowest, and O5 is 0.24 eV higher, the split form on O2/O2 is 0.39 eV higher and O3 is 1.16 eV higher.", "Energies are counted from the vacancy's lowest form, and the potential's values, in the same supercell, are in brackets. Those values, all of the potential's other figures below and the lengths of the hops come from structures that the potential relaxed and DFT didn't. The potential's figures are counted from its own lowest form, which it puts 0.29 eV below the one that is lowest in r²SCAN. The vacancy's hops calculated in r²SCAN are one from the split form on O2/O2 to O3, in which 2 atoms move, but not in step, by 2.87 and 1.74 Å, with its saddle at 0.51 eV (0.63); one from the split form on O2/O2 to O3, in which 2 atoms move together, by 2.87 and 0.87 Å, at 1.18 eV (0.61); one from O1 to the split form on O2/O2, in which 2 atoms move together, by 2.75 and 0.87 Å, at 1.59 eV (0.78).", "DFT's steps broke off before they had settled the saddle at 1.59 eV and the saddle at 1.18 eV, so each of those energies is only the last step's, and is no result. The potential's own energies, on structures that it relaxed and DFT didn't, give 0.78 eV in this supercell. DFT has no energy for the saddle that limits the path, so none of its figures counts as a value.", "The potential's own figures are also in doubt, since the vacancy's forms shift against each other by 0.30 eV between supercells of 56 and 224 atoms."]}, "run_times": {"this_property": ["The learned potential PET-MAD, relaxations and nudged elastic bands for a vacancy's hops, then single points of the smaller cell in PET-OMat (55 atoms, at least 24 paths, minima and saddles relaxed again with 223 atoms): 72 min on 16 vCPUs (AMD EPYC).", "The learned potential PET-MAD, finite-difference Hessian to precondition DFT's steps, 7 runs (55 atoms): 50 to 52 s each on 4 vCPUs (AMD EPYC), summing to 6.0 min.", "r²SCAN single point, 40 runs (55 atoms, 1 k-point, charged cell): 12 to 19 s each on 4 vCPUs (AMD EPYC), summing to 11 min.", "Together these used 20 vCPU-hours."]}}